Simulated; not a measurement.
{"formula": "NaMo6Cl13", "space_group": "P-1", "property": "electric field gradients and quadrupole couplings", "method": {"name": "r²SCAN+U+rVV10 (U = 2.7 eV on Mo)", "program": "dft", "known_error": "In our tests on 74 crystals, none a known magnet or with a U, 83 quadrupole couplings lay typically 10% from the measured ones, but small ones can be far off, and in four salts with nearly degenerate d orbitals Fe's Mössbauer splittings were mostly 1.6 to 3 times too large."}, "notes": ["The gradients are for atoms at rest. Vzz is the tensor's principal value of largest size. A coupling is the size of eQVzz/h, for the isotope's tabulated quadrupole moment Q (Stone, IAEA, INDC(NDS)-0833, 2021). A site's number counts its element's sites in the structure's order.", "The remaining notes are on the crystal's structure and ground state.", "A U works against bonds between atoms of Mo or W, and favours moments in their place. There are such bonds in this crystal, whose energy above the hull may therefore be much too high, unless the competing phases have them too.", "In our tests on five chlorides and bromides, the gap in r²SCAN with a U was up to 1.5 eV too narrow."], "caution": "Some of these results are doubtful; see the notes after them.", "structure": {"cell": {"a": 8.853, "b": 8.976, "c": 13.871, "alpha": 96.46, "beta": 101.19, "gamma": 115.51}, "sites": [["Na", "2i", -0.007, 0.2386, 0.2761], ["Mo", "2i", 0.2935, 0.9913, 0.4361], ["Mo", "2i", 0.3081, 0.3789, 0.043], ["Mo", "2i", 0.3642, 0.5443, 0.9008], ["Mo", "2i", 0.3961, 0.7677, 0.4745], ["Mo", "2i", 0.4429, 0.0072, 0.6202], ["Mo", "2i", 0.4543, 0.3065, 0.913], ["Cl", "2i", 0.024, -0.0128, 0.3573], ["Cl", "2i", 0.0517, 0.2119, 0.0955], ["Cl", "2i", 0.1428, 0.2416, 0.8664], ["Cl", "2i", 0.1465, 0.7722, 0.5296], ["Cl", "2i", 0.1817, 0.5816, 0.7611], ["Cl", "2i", 0.2311, 0.616, 0.0306], ["Cl", "2i", 0.2614, 0.4626, 0.4348], ["Cl", "2i", 0.2561, 0.7631, 0.2978], ["Cl", "2i", 0.3444, 0.2158, 0.5759], ["Cl", "2i", 0.3765, 0.0316, 0.7916], ["Cl", "2i", 0.4036, 0.1542, 0.0525], ["Cl", "2i", 0.4576, 0.2072, 0.3465], ["Cl", "2i", 0.484, 0.5244, 0.218]], "relaxed_in": "r²SCAN+U+rVV10 (U = 2.7 eV on Mo)", "starting_structure": "a calculated one from the Materials Project"}, "values": {"sites": {"Na": {"Vzz_1e21_V_per_m2": -0.59, "asymmetry": 0.99, "isotope": "23Na", "quadrupole_coupling_size_MHz": 1.49, "highest_NQR_line_MHz": 0.859}, "Mo1": {"Vzz_1e21_V_per_m2": -13.1, "asymmetry": 0.09, "isotope": "95Mo", "quadrupole_coupling_size_MHz": 6.96, "highest_NQR_line_MHz": 2.08}, "Mo2": {"Vzz_1e21_V_per_m2": -11.8, "asymmetry": 0.35, "isotope": "95Mo", "quadrupole_coupling_size_MHz": 6.29, "highest_NQR_line_MHz": 1.84}, "Mo3": {"Vzz_1e21_V_per_m2": -12.8, "asymmetry": 0.07, "isotope": "95Mo", "quadrupole_coupling_size_MHz": 6.81, "highest_NQR_line_MHz": 2.04}, "Mo4": {"Vzz_1e21_V_per_m2": -13.2, "asymmetry": 0.18, "isotope": "95Mo", "quadrupole_coupling_size_MHz": 7.03, "highest_NQR_line_MHz": 2.09}, "Mo5": {"Vzz_1e21_V_per_m2": -6.38, "asymmetry": 0.27, "isotope": "95Mo", "quadrupole_coupling_size_MHz": 3.4, "highest_NQR_line_MHz": 1.0}, "Mo6": {"Vzz_1e21_V_per_m2": -6.96, "asymmetry": 0.02, "isotope": "95Mo", "quadrupole_coupling_size_MHz": 3.7, "highest_NQR_line_MHz": 1.11}, "Cl1": {"Vzz_1e21_V_per_m2": 10.5, "asymmetry": 0.2, "Vzz_axis": "towards a neighbouring Mo", "isotope": "35Cl", "quadrupole_coupling_size_MHz": 20.7, "highest_NQR_line_MHz": 10.4}, "Cl2": {"Vzz_1e21_V_per_m2": 10.7, "asymmetry": 0.13, "Vzz_axis": "towards a neighbouring Mo", "isotope": "35Cl", "quadrupole_coupling_size_MHz": 21.2, "highest_NQR_line_MHz": 10.6}, "Cl3": {"Vzz_1e21_V_per_m2": 6.88, "asymmetry": 0.14, "Vzz_axis": "at 40° to its shortest bond (to Mo)", "isotope": "35Cl", "quadrupole_coupling_size_MHz": 13.6, "highest_NQR_line_MHz": 6.81}, "Cl4": {"Vzz_1e21_V_per_m2": 6.61, "asymmetry": 0.31, "Vzz_axis": "at 38° to its shortest bond (to Mo)", "isotope": "35Cl", "quadrupole_coupling_size_MHz": 13.1, "highest_NQR_line_MHz": 6.63}, "Cl5": {"Vzz_1e21_V_per_m2": 11.1, "asymmetry": 0.09, "Vzz_axis": "towards a neighbouring Mo", "isotope": "35Cl", "quadrupole_coupling_size_MHz": 21.9, "highest_NQR_line_MHz": 11.0}, "Cl6": {"Vzz_1e21_V_per_m2": 6.74, "asymmetry": 0.18, "Vzz_axis": "at 37° to its shortest bond (to Mo)", "isotope": "35Cl", "quadrupole_coupling_size_MHz": 13.3, "highest_NQR_line_MHz": 6.7}, "Cl7": {"Vzz_1e21_V_per_m2": 10.3, "asymmetry": 0.14, "Vzz_axis": "towards a neighbouring Mo", "isotope": "35Cl", "quadrupole_coupling_size_MHz": 20.4, "highest_NQR_line_MHz": 10.2}, "Cl8": {"Vzz_1e21_V_per_m2": 7.22, "asymmetry": 0.1, "Vzz_axis": "at 36° to its shortest bond (to Mo)", "isotope": "35Cl", "quadrupole_coupling_size_MHz": 14.3, "highest_NQR_line_MHz": 7.15}, "Cl9": {"Vzz_1e21_V_per_m2": 6.71, "asymmetry": 0.16, "Vzz_axis": "at 38° to its shortest bond (to Mo)", "isotope": "35Cl", "quadrupole_coupling_size_MHz": 13.3, "highest_NQR_line_MHz": 6.66}, "Cl10": {"Vzz_1e21_V_per_m2": 11.0, "asymmetry": 0.57, "Vzz_axis": "at 25° to its shortest bond (to Mo)", "isotope": "35Cl", "quadrupole_coupling_size_MHz": 21.7, "highest_NQR_line_MHz": 11.4}, "Cl11": {"Vzz_1e21_V_per_m2": 6.96, "asymmetry": 0.2, "Vzz_axis": "at 36° to its shortest bond (to Mo)", "isotope": "35Cl", "quadrupole_coupling_size_MHz": 13.7, "highest_NQR_line_MHz": 6.92}, "Cl12": {"Vzz_1e21_V_per_m2": 6.87, "asymmetry": 0.14, "Vzz_axis": "at 38° to its shortest bond (to Mo)", "isotope": "35Cl", "quadrupole_coupling_size_MHz": 13.6, "highest_NQR_line_MHz": 6.81}, "Cl13": {"Vzz_1e21_V_per_m2": 6.52, "asymmetry": 0.2, "Vzz_axis": "at 41° to its shortest bond (to Mo)", "isotope": "35Cl", "quadrupole_coupling_size_MHz": 12.9, "highest_NQR_line_MHz": 6.48}}}, "ground_state": {"method": "r²SCAN+U+rVV10", "program": "dft", "energy_above_hull_meV_per_atom": 287, "magnetic_order": "none"}, "notes_on_the_results": {"notes": ["By Löwdin's projections, Cl10's p orbital along the axis of Vzz holds 1.72 electrons, and the two across it 1.90 each on average; Cl2's p orbital along the axis of Vzz holds 1.73 electrons, and the two across it 1.92 each on average; Cl5's p orbital along the axis of Vzz holds 1.73 electrons, and the two across it 1.92 each on average. These counts move charge from anions to cations, so they compare only between sites with like neighbours, and to about 0.03 electron. In our tests an imbalance of under 0.2 electron followed the gradient poorly.", "Where the asymmetry is near 1, Vzz's sign and axis say little.", "The remaining notes are on the crystal's structure and ground state.", "The lowest calculated mixture of competing phases rests on the fitted energy of Mo, with which that metal's compounds are usually off by 0.1 eV for each of its atoms, and seldom by over 0.3. Alloys and other metal-rich compounds of Mo are left out in r²SCAN+U+rVV10, and one of them might lower the mixture."]}, "run_times": {"this_property": ["r²SCAN+U+rVV10 single point with electric field gradients (40 atoms, 48 k-points): 91 s on 16 vCPUs (AMD EPYC).", "r²SCAN+U+rVV10 single point (40 atoms, 48 k-points): 1.8 min on 16 vCPUs (AMD EPYC).", "Together these used 53 vCPU-minutes."]}}